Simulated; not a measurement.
{"formula": "Ga", "space_group": "Cmce", "property": "surface energy and work function", "of": {"face": "(0 0 1)", "termination": "Ga, with Ga at 1.50 Å beneath it as cut"}, "method": {"name": "r²SCAN on a slab", "program": "dft", "known_error": "In our r²SCAN tests, work functions were 0.2 eV too low on average and up to 0.7 (37 faces of 16 crystals), and five elements' mean surface energies within 21% of measurement; compounds' are untested."}, "notes": ["The surface stress is rough: in our test on one face of a metal, it went from 0.8 to 1.9 N/m with the mesh and the thickness.", "The cut breaks 29.5 Ga–Ga (2.49 to 2.76 Å) bonds per nm², for the two new faces together.", "The slab is bare and stoichiometric. A learned potential (PET-OMat) chose its cut and starting positions, from which r²SCAN relaxed it. A reconstruction may have been missed, and no other thickness was tried."], "caution": "Some of these results are doubtful; see the notes after them.", "structure": {"cell": {"a": 4.463, "b": 7.597, "c": 4.529}, "sites": [["Ga", "8f", 0, 0.1558, 0.0848]], "relaxed_in": "r²SCAN", "starting_structure": "a measured one from the Crystallography Open Database", "slab": {"atoms": 12, "thickness_A": 13.6, "surface_cell": {"a": 4.41, "b": 4.41, "gamma": 119.1}}}, "values": {"surface_energy_J_per_m2": 0.9, "work_function_eV": 4.28, "tensile_surface_stress_averaged_over_directions_N_per_m": 1.7, "outer_atoms_move_out_from_slab_middle_A": {"Ga": -0.49}}, "measured": ["The measured work function is 4.2 eV, on a polycrystal (quoted by Tran et al., arXiv:1902.07811, 2019).", "A measured value depends on the face, and on how clean and flat the surface was.", "Measured on Ga (Cmce): mean surface energy 0.767 J/m² (283 to 293 K).", "Measured on Ga (Cmce): mean surface energy 0.77 J/m² (293 K).", "Measured on Ga (α-Ga, Cmce): work function 4.35 eV.", "Measured on Ga (Cmce): work function 4.2 eV (metallic)."], "ground_state": {"method": "r²SCAN", "program": "dft", "energy_above_hull_meV_per_atom": 0, "magnetic_order": "none"}, "notes_on_the_results": {"notes": ["Relaxing forms new Ga–Ga bonds of 2.64 Å in place of severed ones.", "It moves Ga atoms by up to 1.2 Å, so the values are of a face that has rearranged, and may no longer end as it was cut.", "Another cut of this face gives 0.76 J/m²."]}, "run_times": {"this_property": ["The learned potential PET-OMat, first guess at the structure, which DFT may not use (4 atoms): 7 s on 4 vCPUs (AMD EPYC).", "The learned potential PET-OMat, screening and relaxations of candidate slabs, 3 runs (at most 112 atoms): from 45 s (1 face) to 4.9 min (12 faces) on 16 vCPUs, summing to 6.5 min.", "r²SCAN relaxation in a fixed cell, 4 runs (cell with vacuum): from 12 s (12 atoms, 81 k-points, 4 steps) to 94 s (32 atoms, 40 k-points, 7 steps) on 16 vCPUs (AMD EPYC), summing to 2.3 min.", "r²SCAN single point, 4 runs: from 10 s (12 atoms, 169 k-points, cell with vacuum) to 74 s (32 atoms, 84 k-points, cell with vacuum) on 16 vCPUs (AMD EPYC), summing to 2.2 min.", "r²SCAN single point, 3 runs: from 14 s (4 atoms, 2,535 k-points) to 42 s (12 atoms, 169 k-points, cell with vacuum) on 4 vCPUs (AMD EPYC), summing to 85 s.", "Together these used 3.0 vCPU-hours.", "These runs were for 4 cuts of its faces together."]}}